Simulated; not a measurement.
{"formula": "NaSr3Mg8", "space_group": "R3m", "property": "relaxed structure and formation energy", "method": {"name": "r²SCAN", "program": "dft", "known_error": "On alloys and other crystals with few anions or none in our tests, it missed measured formation enthalpies by 0.05 eV per atom and volumes by 1.5% on average. Its competing phases and elements may have used any of our builds. Put on one zero, their energies agreed within 0.13 meV per atom in nine of ten, but about one magnetic run in fifty ended in another state."}, "notes": ["A learned potential took the relaxation's first steps, and DFT finished it. No distortion of lower symmetry was looked for, except any that an order of spins or orbitals brings, so the crystal may be unstable against one.", "The hull is built from a list of measured and predicted phases of these elements, in the same method. Most of those were relaxed by a learned potential and then loosely by DFT, which in a few left the potential's cell as it was.", "The states at the Fermi level are averaged over about 0.1 eV.", "A label such as Sr1 counts that element's sites, in the structure's order.", "The formation energy is relative to bcc Na, fcc Sr (ferromagnetic in r²SCAN, unlike the real metal; the moments lower that metal by about 8 meV per Sr atom) and hcp Mg.", "Our list of phases has no other structure of this formula, so none was compared."], "values": {"formation_energy_eV_per_atom": -0.062, "energy_above_hull_meV_per_atom": 27, "cohesive_energy_eV_per_atom": 1.74, "band_gap_eV": 0.0, "states_at_fermi_level_per_eV_per_atom": 0.64, "unenhanced_sommerfeld_coefficient_mJ_per_K2_per_mol_of_atoms": 1.52, "density_g_per_cm3": 2.17, "volume_Å3_per_atom": 30.6, "magnetic_order": "none", "dimensions_of_bonding": 3, "is_polar": true, "nearest_neighbours_Å": {"Mg–Mg": 3.17, "Sr–Mg": 3.68, "Na–Mg": 3.7}, "neighbours": {"Na": "12 Mg (3 at 3.70, 3 at 3.73 and 6 at 3.75 Å) and 4 Sr (1 at 3.86 and 3 at 3.88 Å)", "Sr1": "12 Mg (6 at 3.70, 3 at 3.75 and 3 at 3.82 Å), 1 Na at 3.86 Å and 3 Sr at 3.94 Å", "Sr2": "12 Mg (6 at 3.73, 3 at 3.75 and 3 at 3.77 Å) and 4 Sr at 3.94 Å", "Sr3": "12 Mg (3 at 3.68, 3 at 3.73 and 6 at 3.77 Å), 3 Na at 3.88 Å and 1 Sr at 3.94 Å", "Mg1": "6 Mg (3 at 3.17 and 3 at 3.19 Å), 3 Sr at 3.73 Å and 3 Na at 3.73 Å [icosahedron]", "Mg2": "6 Mg (3 at 3.19 and 3 at 3.21 Å) and 6 Sr at 3.75 Å [icosahedron]", "Mg3": "6 Mg at 3.17 to 3.20 Å, 4 Sr (1 at 3.68, 2 at 3.70 and 1 at 3.77 Å) and 2 Na at 3.75 Å [icosahedron]", "Mg4": "6 Mg (5 at 3.19 and 1 at 3.21 Å), 1 Na at 3.70 Å and 5 Sr (2 at 3.73, 2 at 3.77 and 1 at 3.82 Å) [icosahedron]"}, "lowest_mixture_of_other_formulas": [{"formula": "SrMg2", "space_group": "P6_3/mmc", "share_of_atoms": 0.477, "formation_energy_eV_per_atom": -0.111, "structure_is_from": "the Materials Project"}, {"formula": "Sr6Mg23", "space_group": "Fm-3m", "share_of_atoms": 0.439, "formation_energy_eV_per_atom": -0.082, "structure_is_from": "the Materials Project"}, {"formula": "Na", "share_of_atoms": 0.083}], "energy_above_that_mixture_meV_per_atom": 27}, "structure": {"cell": {"a": 6.381, "c": 31.245}, "sites": [["Na", "3a", 0, 0, 0], ["Sr", "3a", 0, 0, 0.1235], ["Sr", "3a", 0, 0, 0.502], ["Sr", "3a", 0, 0, 0.628], ["Mg", "3a", 0, 0, 0.314], ["Mg", "3a", 0, 0, 0.8134], ["Mg", "9b", 0.1663, 0.8337, 0.3966], ["Mg", "9b", 0.1666, 0.8334, 0.8973]], "relaxed_in": "r²SCAN", "before_relaxation": {"source": "a calculated one from the Alexandria database", "space_group": "R3m", "cell": {"a": 6.363, "c": 31.428}, "sites": [["Na", "3a", 0, 0, 0], ["Sr", "3a", 0, 0, 0.1234], ["Sr", "3a", 0, 0, 0.5018], ["Sr", "3a", 0, 0, 0.6279], ["Mg", "3a", 0, 0, 0.3138], ["Mg", "3a", 0, 0, 0.8132], ["Mg", "9b", 0.1666, 0.8334, 0.3965], ["Mg", "9b", 0.1666, 0.8334, 0.8971]]}}, "notes_on_the_results": {"notes": ["The relaxed crystal is itself among the listed phases, one from Alexandria.", "No moments survive from a start with parallel spins. The first, coarse run had moments, which died in the relaxation."]}, "run_times": {"relaxation_and_ground_state": ["The learned potential PET-MAD, first guess at the structure, which DFT may not use (12 atoms): 10 s on 4 vCPUs (Intel Xeon).", "r²SCAN single point, 4 runs (12 atoms): from 20 s (108 k-points, light settings) to 35 s (36 k-points, spin-polarised) on 4 vCPUs (Intel Xeon), summing to 1.9 min.", "r²SCAN relaxation, 2 runs (12 atoms, 108 k-points, spin-polarised, 4 steps): 19 to 22 s each on 16 vCPUs (Intel Xeon).", "r²SCAN single point with band energies (12 atoms, 108 k-points, bands at 88 k-points): 28 s on 16 vCPUs (Intel Xeon).", "Together these used 27 vCPU-minutes."]}}